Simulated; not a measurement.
{"formula": "Al2O3", "space_group": "C2/m", "property": "point defect", "of": {"defect": "interstitial H"}, "method": {"name": "HSE06 supercell at one k-point, with the atoms relaxed from where r²SCAN left them after a search in PBEsol, and corrected for its size, with r²SCAN's changes of energy in a larger supercell of 190 atoms", "program": "VASP 6.6.1, with our DFT code for the band gap and the permittivities, and pydefect 0.10.1 for the correction", "known_error": "Hydrogen's levels were 0.09 eV from measured ones on average in eight semiconductors, though in wide gaps it came out deep where a shallow state is also seen; those tests had no larger supercell and no relaxation in the hybrid."}, "notes": ["Charges from +1 to −1 were calculated, in a supercell of 100 atoms whose images lie 10.2 Å apart. There, at one mean-value k-point, away from Γ, VASP relaxed 23 defect structures with PBEsol, and then, with r²SCAN, the best at each charge that the defect held. A relaxation stops, often at its first step in the second functional, once it is predicted to gain under 4 meV more in the first or 8 meV in the second, and that gain is counted. One that runs out of steps may have up to 50 meV left. The size correction (after Kumagai and Oba) uses a static permittivity of 8.0 to 8.5 by axis.", "Only its likeliest places were calculated, so a lower one may have been missed. Only the nearest neighbours are listed, so longer bonds may be left out.", "The remaining notes are on the crystal's structure and ground state.", "A real form can lie above another if it is made at high pressure or temperature. DFT can also misrank two forms, as r²SCAN puts rutile above anatase, and hcp Co above bcc.", "The gap in r²SCAN is typically 20 to 30% too narrow, by our tests."], "caution": "Some of these results are doubtful; see the notes after them.", "values": {"host_band_gap_eV": 6.58, "stable_charges": [1, -1], "transition_levels": [{"charges": "+1/-1", "above_valence_band_eV": 4.35, "below_conduction_band_eV": 2.23}]}, "structure": {"cell": {"a": 11.809, "b": 2.91, "c": 5.62, "beta": 104.05}, "sites": [["Al", "4i", 0.0904, 0, 0.2957], ["Al", "4i", 0.342, 0, 0.1828], ["O", "4i", 0.1606, 0, 0.6089], ["O", "4i", 0.1735, 0, 0.067], ["O", "4i", 0.4952, 0, 0.7573]], "relaxed_in": "r²SCAN", "starting_structure": "a measured one from the Crystallography Open Database"}, "ground_state": {"method": "r²SCAN", "program": "our DFT code", "energy_above_hull_meV_per_atom": 21, "magnetic_order": "none"}, "notes_on_the_results": {"notes": ["VASP then relaxed the perfect cell and three of the defect's structures in HSE06, on the same lattice. The perfect cell's atoms hardly moved. The valence-band top is the perfect cell's highest level, moved by r²SCAN's step from its k-point to the true top. The gap of 6.58 eV is HSE06's by our DFT code on r²SCAN's structure, plus the 0.02 eV by which relaxing widened it at the cell's k-point.", "With r²SCAN, VASP also relaxed the states that are stable or nearly so in a larger supercell, of 190 atoms whose images lie 12.9 Å apart, and corrected them likewise. That changed their energies by −0.01 eV at +1, 0.00 eV at 0 and +0.01 eV at −1. HSE06 wasn't run in that cell, and its energies at those charges are given the same changes.", "As the Fermi level rises through the gap, the defect's charge goes from +1 to −1. (+1/−1) lies 4.35 eV above the valence-band top and 2.23 eV below the conduction-band bottom. It takes more than one electron at once (negative U), and there the charge 0 lies 1.05 eV higher.", "Counting from the valence-band top, the study from r²SCAN's energies, in HSE06's gap of 6.56 eV on r²SCAN's structure, has (+1/−1) at 4.34 eV.", "At a charge of +1, it has 2 O at 1.12 to 1.29 Å. At a charge of −1, it has 2 Al at 1.62 Å.", "The defect's own relaxation in HSE06 gained 0.00 eV at +1, 0.00 eV at 0 and 0.01 eV at −1.", "From H₂ gas at 1000 K and 1 bar, whatever else that would form, H⁺ costs −1.78 eV with the Fermi level at the valence-band top.", "HSE06 often makes so wide a gap too narrow, by a few tenths of an eV or, in the widest, by over 2 eV, so levels may lie further from one edge or both than is given, and one just inside the true gap may be missed.", "The remaining notes are on the crystal's structure and ground state.", "The crystal lies 21 meV per atom above another structure of this formula, a measured one (COD 2300448) in space group R-3c."]}, "run_times": {"this_property": ["Our DFT code, r²SCAN single point (10 atoms, 96 k-points): 4 s on 4 vCPUs (AMD EPYC 9R45).", "Our DFT code, HSE06 single point with band energies (10 atoms, 80 k-points, bands at 3 k-points): 26 s on 16 vCPUs (AMD EPYC).", "Our DFT code, r²SCAN single point with band energies (10 atoms, 200 k-points, bands at 4 k-points): 7 s on 4 vCPUs (AMD EPYC).", "Our DFT code, r²SCAN DFPT Γ-point phonons, permittivity and Born charges with their ground state (10 atoms, 96 k-points, further k-points of its own for the field's response): 26 s on 4 vCPUs (Intel Xeon 6975P-C).", "pydefect, finite-size charge corrections, 26 runs: 2 to 3 s each on 4 vCPUs, summing to 55 s.", "Its runs, timed or not, include those on the perfect crystal, and the semilocal search for the defect's structures."]}}